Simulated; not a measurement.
{"material": "amorphous Ge₅Te₇₅Se₂₀", "nominal_atomic_percent": {"Ge": 5.0, "Se": 20.0, "Te": 75.0}, "how_its_cells_were_made": "A learned potential (a NEP) cooled 6 melts of about 100 atoms (starting temperature 1200 K) at 0.7 K/ps, under 0.3 GPa, and another, PET-MAD, annealed them. VASP, in r²SCAN+rVV10 without spin, then relaxed each glass's atoms and volume at 0 K. The melts were cooled under a load, which was chosen to bring six trial glasses near their measured densities. So fast a quench leaves more disorder than a real glass has, and the composition may really crystallise or unmix.", "cells": 6, "density": {"method": "The volume that VASP's r²SCAN+rVV10 gave after the learned potential's quench.", "known_error": "It was about 4% under the measured density in 32 chalcogenide glasses and films.", "g_per_cm3": 5.44}, "thermal_conductivity": {"method": "Calculated by the harmonic theory of Allen and Feldman, in r²SCAN+rVV10 without spin, by our plane-wave PAW DFT code. That relaxed each cell's atoms again at its volume, to 0.003 eV/Å, and found its force constants by perturbation theory, at 300 eV and Γ. They were interpolated to 4×4×4 wavevectors, with the long-ranged forces of the Born charges. Those forces are left out in cells 1, 2, 4, 5 and 6, and the levels there are smeared by 0.05 eV. A mode's diffusivity sums its couplings to the others by the heat flux, and we gave that sum's delta function a Gaussian's standard deviation of 0.26 to 0.27 meV, which is four spacings of the lower half of the modes. The modes have Bose–Einstein statistics, and the structure is frozen at every temperature. Anharmonicity, the long free paths of sound waves, any electrons' heat and a film's interfaces are left out.", "known_error": "It usually reads low, and it failed its check on changes. For about 35 chalcogenide glasses and films at room temperature, it gave a median of about 0.75 of the measured value, and 0.6 to 1.15 for eight in ten. Most bulk selenides read about 0.7, as did Ge₂Sb₂Te₅, the best-measured film, while one laboratory's films and two Te-rich glasses mostly read high. It followed the changes among bulk Ge–Ga–Se glasses, but among like tellurides it did worse than assuming none. Other temperatures are unchecked, and many such glasses soften or crystallise below 600 K.", "numerical_tests": "In tests on about ten chalcogenide cells, another k-point moved the value at 300 K by up to 4%, and the recommended 500 eV by about 1% at most. Leaving out the Born charges' forces lowered it by 2 to 6%. VASP's force constants, with our own sum, gave 7% more in one cell. Twice the atoms moved GeSe₂'s by −1 ± 3%.", "cautions": ["Some of these results are doubtful; see the notes after them."], "at_300_k_w_per_m_k": 0.137, "its_standard_error_over_the_cells": 0.003, "by_cell_at_300_k_w_per_m_k": {"1": 0.136, "2": 0.14, "3": 0.137, "4": 0.125, "5": 0.144, "6": 0.137}, "thermal_diffusivity_at_300_k_mm2_per_s": 0.119, "by_temperature_w_per_m_k": {"100 K": 0.13, "150 K": 0.134, "200 K": 0.135, "250 K": 0.136, "300 K": 0.137, "400 K": 0.137, "500 K": 0.137, "600 K": 0.137}, "notes_on_the_results": {"cautions": ["In cells 1, 2, 3, 5 and 6, some interpolated modes away from Γ are imaginary, and are left out.", "Cell 4: Its response to a field was very uneven, or off by over 10% by the program's estimate, so it was run again without the field."]}}, "minimum_thermal_conductivity": {"method": "Cahill and Pohl's formula, for comparison, with the speeds of sound from Voigt's averages of VASP's r²SCAN+rVV10 elastic constants. For those a learned potential proposed how the ions follow a strain.", "known_error": "It reads high. For about 35 chalcogenides, the value at 300 K was a median 1.3 times the measured one, and 1.1 to 2.1 for eight in ten. Such cells' Young's moduli average about 14% under the measured ones, so the speeds are probably a little low.", "longitudinal_and_transverse_speeds_km_per_s": [2.13, 1.12], "at_300_k_w_per_m_k": 0.22, "at_high_temperature_w_per_m_k": 0.23}, "thermodynamics": {"method": "Our harmonic sums over the same r²SCAN+rVV10 modes of our DFT code, at constant volume.", "known_error": "They weren't checked against measurements. They leave out anharmonicity, expansion, the glass transition and the configurational entropy.", "heat_capacity_j_per_g_k": {"100 K": 0.178, "150 K": 0.197, "200 K": 0.205, "250 K": 0.209, "300 K": 0.211, "400 K": 0.213, "500 K": 0.214, "600 K": 0.215}, "vibrational_entropy_at_300_k_j_per_k_and_mole_of_atoms": 49.9, "zero_point_energy_mev_per_atom": 18.2}, "vibrations": {"method": "Our sums over the same harmonic r²SCAN+rVV10 modes and Allen–Feldman diffusivities of our DFT code, with the cells pooled. A participation ratio is 1 where all atoms share a mode's energy equally.", "known_error": "They weren't checked against measurements. In four cells of various glasses, VASP's wavenumbers agreed within about 5 cm⁻¹ (root mean square). So small a cell describes the lowest band poorly, and overstates a localised mode's participation ratio.", "columns": ["per cent of the modes", "their mean diffusivity in mm²/s", "per cent of the conductivity at 300 K", "their mean participation ratio at Γ", "per cent of the infrared intensity at Γ, by the Born charges of cell 3"], "by_wavenumber_per_cm": {"0 to 20": [4.3, 0.441, 16.3, 0.44, 1.2], "20 to 40": [13.7, 0.245, 28.9, 0.49, 4.3], "40 to 60": [16.4, 0.174, 24.5, 0.48, 9.4], "60 to 80": [15.5, 0.121, 16.0, 0.42, 13.1], "80 to 100": [11.4, 0.078, 7.6, 0.31, 14.4], "100 to 120": [6.8, 0.043, 2.5, 0.16, 11.3], "120 to 140": [5.8, 0.025, 1.2, 0.12, 7.5], "140 to 160": [7.6, 0.025, 1.6, 0.15, 11.7], "160 to 180": [7.6, 0.018, 1.1, 0.12, 6.7], "180 to 200": [2.6, 0.004, 0.1, 0.04, 2.5], "200 to 220": [2.6, 0.004, 0.1, 0.04, 4.2], "220 to 240": [1.9, 0.002, 0.0, 0.03, 3.4], "240 to 260": [1.4, 0.002, 0.0, 0.04, 6.8], "260 to 280": [1.1, 0.001, 0.0, 0.04, 1.7], "280 to 300": [0.9, 0.0, 0.0, 0.03, 2.0], "300 to 320": [0.2, 0.0, 0.0, 0.03, 0.0]}}, "run_times": ["r²SCAN+rVV10 relaxation, perturbation theory and Allen–Feldman sums in our DFT code, 5 runs (100 atoms): 3,129 to 3,639 s each on 16 vCPUs (AMD EPYC).", "r²SCAN+rVV10 relaxation, perturbation theory with a field and Allen–Feldman sums in our DFT code, 2 runs (100 atoms): 3,498 to 3,521 s each on 16 vCPUs (AMD EPYC)."]}